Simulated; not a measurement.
{"formula": "Mn2Sn", "space_group": "P6_3/mmc", "property": "magnetic moments under pressure", "method": {"name": "r²SCAN, from cells of slightly less and more volume with the shape and atoms relaxed, at 0 K", "program": "dft", "known_error": "In our tests of r²SCAN on three strongly magnetic metals, the net moment's fall with pressure was within 12% of the measured one in two of them, but three times too small in YFe₂, and in 29 crystals whose d ln m/d ln V was 1 or more, another meta-GGA found no magnetic order in half, and typically differed by a factor of two in the rest."}, "notes": ["r²SCAN can give V, Cr or Mn moments that are too large, or that the real metal lacks, and may then make it far too soft. In one test, on ten metals in which a third or more of the atoms were of those elements and had at least 1 μB, three bulk moduli were 24 to 43% below the measured ones, and the rest within 18%.", "The values leave out spin–orbit coupling.", "The remaining notes are on the crystal's structure and ground state.", "r²SCAN can give a metal moments that are too large, or that the real one lacks, and can choose the wrong order.", "r²SCAN's large moments on Mn made several metals' volumes over 5% too large in our tests."], "caution": "The crystal's structure or ground state is in some doubt; see the notes after the results.", "structure": {"cell": {"a": 4.675, "c": 5.625}, "sites": [["Mn", "2a", 0, 0, 0], ["Mn", "2c", "1/3", "2/3", 0.25], ["Sn", "2d", "1/3", "2/3", 0.75]], "relaxed_in": "r²SCAN", "starting_structure": "a calculated one from the Alexandria database"}, "values": {"log_moment_slope_with_log_volume": 0.57, "hydrostatic_bulk_modulus_GPa": 68.8}, "ground_state": {"method": "r²SCAN", "program": "dft", "energy_above_hull_meV_per_atom": 45, "magnetic_order": "antiferromagnetic"}, "notes_on_the_results": {"notes": ["With 2% less and more volume (steps of 0.02 in ln V), and the shape and atoms relaxed, in the same magnetic order, the pressure changes by +1.43 and −1.32 GPa, which is a bulk modulus of 68.8 GPa. Each 1% of volume changes a by 0.30% and c by 0.39%.", "The integral of the spin density's size, which is 2.78 μB per atom, changes by −1.16% when squeezed and by +1.12% when stretched, so d ln m/d ln V is 0.57.", "The remaining notes are on the crystal's structure and ground state.", "In its magnetic order, a distortion shifts atoms by up to 0.02 Å, which is averaged out in the structure that is given."]}, "run_times": {"this_property": ["r²SCAN relaxation in a fixed cell, 8 runs (12 atoms, 420 k-points, spin-polarised): from 19 s (2 steps) to 53 s (4 steps) on 16 vCPUs (Intel Xeon), summing to 4.0 min."]}}